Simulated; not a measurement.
{"formula": "Cs2RbTlF6", "space_group": "Fm-3m", "property": "relaxed structure and formation energy", "method": {"name": "r²SCAN", "program": "our DFT code", "known_error": "On oxides and halides in our tests, it missed measured formation enthalpies by 0.07 eV per atom and volumes by 1% on average. Its competing phases and elements may have used any of our builds. Put on one zero, their energies agreed within 0.13 meV per atom in nine of ten, but about one magnetic run in fifty ended in another state."}, "notes": ["A learned potential took the relaxation's first steps, and DFT finished it. No distortion of lower symmetry was looked for, except any that an order of spins or orbitals brings, so the crystal may be unstable against one.", "The values with spin–orbit coupling rest on a further run, with no atom moved. All the others leave it out. In our tests on six compounds, our DFT code and VASP differed by 0.01 eV per atom on average in the coupling's effect on the formation energy.", "The hull is built from a list of measured and predicted phases of these elements, in the same method. Most of those were relaxed by a learned potential and then loosely by DFT, which in a few left the potential's cell as it was.", "Without spin–orbit coupling, which lowers free atoms of Tl, Pb, Bi and Po, the cohesive energy is too high.", "The formation energy is relative to bcc Cs, bcc Rb, hcp Tl and F₂ molecules.", "The relaxed crystal is itself among the listed phases, one from the Materials Project.", "The gap of a halide in r²SCAN is typically 25 to 35% too narrow, by our tests."], "caution": "Some of these results are doubtful; see the notes after them.", "values": {"formation_energy_eV_per_atom": -2.657, "energy_above_hull_meV_per_atom": 7, "cohesive_energy_eV_per_atom": 3.6, "band_gap_eV": 4.51, "gap_is_direct": false, "least_direct_gap_eV": 4.84, "density_g_per_cm3": 5.02, "volume_Å3_per_atom": 22.16, "magnetic_order": "none", "formation_energy_with_spin_orbit_eV_per_atom": -2.644, "band_gap_with_spin_orbit_eV": 4.47, "least_direct_gap_with_spin_orbit_eV": 4.82, "dimensions_of_bonding": 3, "is_polar": false, "nearest_neighbours_Å": {"Tl–F": 2.16, "Rb–F": 2.64, "Cs–F": 3.4}, "neighbours": {"Cs": "12 F at 3.40 Å [CsF₁₂ cuboctahedron]", "Rb": "6 F at 2.64 Å [RbF₆ octahedron]", "Tl": "6 F at 2.16 Å [TlF₆ octahedron]", "F": "1 Tl at 2.16 Å, 1 Rb at 2.64 Å and 4 Cs at 3.40 Å"}, "lowest_mixture_of_other_formulas": [{"formula": "Cs3TlF6", "space_group": "P2_1/c", "share_of_atoms": 0.667, "formation_energy_eV_per_atom": -2.65, "structure_is_from": "OQMD"}, {"formula": "Rb3TlF6", "space_group": "P2_1/c", "share_of_atoms": 0.333, "formation_energy_eV_per_atom": -2.653, "structure_is_by_analogy": true}], "energy_above_that_mixture_meV_per_atom": -6}, "structure": {"cell": {"a": 9.606}, "sites": [["Cs", "8c", 0.25, 0.25, 0.25], ["Rb", "4a", 0, 0, 0], ["Tl", "4b", 0.5, 0.5, 0.5], ["F", "24e", 0.2746, 0, 0]], "relaxed_in": "r²SCAN", "before_relaxation": {"source": "a calculated one from the Materials Project", "space_group": "Fm-3m", "cell": {"a": 9.782}, "sites": [["Cs", "8c", 0.25, 0.25, 0.25], ["Rb", "4a", 0, 0, 0], ["Tl", "4b", 0.5, 0.5, 0.5], ["F", "24e", 0.2746, 0, 0]]}}, "notes_on_the_results": {"notes": ["The crystal lies 7 meV per atom above another structure of this formula, one from OQMD in space group P2_1/c. That structure has a formation energy of −2.664 eV per atom and 22.1 Å³ per atom, and is listed with 20 atoms in its primitive cell. On its own mesh of k-points, that structure's gap is 4.5 eV in r²SCAN.", "No moments survive from a start with parallel spins.", "The band gap is indirect, from L to Γ. The least direct gap lies at a point near k = (0.15, 0, 0). Here k is in the reciprocal axes of the conventional cell."]}, "run_times": {"relaxation_and_ground_state": ["The learned potential PET-MAD, first guess at the structure, which DFT may not use (10 atoms): 11 s on 4 vCPUs (Intel Xeon).", "Our DFT code, r²SCAN single point, 3 runs (10 atoms): from 5 s (3×3×3 k-mesh) to 11 s (6×6×6 k-mesh) on 4 vCPUs, summing to 24 s.", "Our DFT code, r²SCAN relaxation (10 atoms, 4×4×4 k-mesh, 4 steps): 13 s on 4 vCPUs (Intel Xeon).", "Our DFT code, r²SCAN single point with band energies, 3 runs (10 atoms, 4×4×4 k-mesh): from 6 s (bands at 5 k-points) to 12 s (bands at 13 k-points) on 4 vCPUs, summing to 25 s.", "Our DFT code, r²SCAN+SOC single point with band energies (10 atoms, 3×3×3 k-mesh, bands at 10 k-points): 10 s on 4 vCPUs (AMD EPYC).", "Together these used 5.5 vCPU-minutes."]}}